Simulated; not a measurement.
{"formula": "AgFe(SeO4)2", "space_group": "C2/m", "property": "altermagnetism and spin splitting", "method": {"name": "r²SCAN+U (U = 2.5 eV on Fe)", "program": "dft", "known_error": "Its classing of a given order agreed with a second analysis for all 137 antiferromagnets in our tests, so it is as sure as the calculated order and structure."}, "notes": ["These values belong to the calculated collinear order, which may well not be the real one, and another order would have others.", "In the calculated order, spins are opposed in half of the Fe–Fe pairs at 4.96 Å and in all at 5.48 Å. The real crystal's pattern can be another.", "The remaining notes are on the crystal's structure and ground state.", "In our tests on oxides, the gap in r²SCAN with a U missed measured ones by 0.5 eV on average, and was about as often too wide as too narrow.", "r²SCAN+U can choose the wrong magnetic order, or give one to a crystal that really has none."], "values": {"is_altermagnet": false, "largest_spin_moment_within_a_sphere_μB": 4.01}, "structure": {"cell": {"a": 8.275, "b": 5.476, "c": 7.268, "beta": 88.72}, "sites": [["Ag", "2a", 0, 0, 0], ["Fe", "2c", 0, 0, 0.5], ["Se", "4i", 0.3614, 0, 0.2785], ["O", "4i", 0.2358, 0, 0.4581], ["O", "4i", 0.28, 0, 0.0791], ["O", "8j", 0.0206, 0.2546, 0.7022]], "relaxed_in": "r²SCAN+U (U = 2.5 eV on Fe)", "starting_structure": "a calculated one, made by putting other elements into a structure from the Materials Project or the Crystallography Open Database and relaxing it with the learned potential PET-OMat"}, "ground_state": {"method": "r²SCAN+U", "program": "dft", "energy_above_hull_meV_per_atom": 0, "magnetic_order": "antiferromagnetic"}, "notes_on_the_results": {"notes": ["It isn't an altermagnet, since a translation takes one spin's atoms to the other's, which makes the two spins' bands the same at every k-point. None of the orders that were searched is one."]}}